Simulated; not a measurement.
{"film": "amorphous Si₄O₅N₂", "guest": "Ba", "charge": "0", "method": "Plane-wave PAW DFT in our DFT code, at Γ, in fixed periodic cells with one added atom of the guest. Many starts were proposed by a learned potential, and r²SCAN found every structure here, with a cutoff of 330 eV, coarse grids and a held total spin. Energies are single points at those structures, with a free spin and the program's search for lower electronic states, in r²SCAN, r²SCAN+rVV10 and PBEsol at 570 eV, and in HSE06 and DD-PBE0 at 510 eV. (The cutoffs are smooth, and the program's warnings quote their upper ends, 10% higher.) Another method may prefer another site, spin or path than r²SCAN's. DD-PBE0 is PBE0 with 1/ε∞ of exact exchange, here 0.39. A full shell with a wide gap was tested for a magnetic state only in r²SCAN. There is no spin–orbit coupling, and no thermal or zero-point term. A cell's highest filled and lowest empty Kohn–Sham levels are given where they lie at the guest, shifted for its images, which can put them outside the gap.", "cells": "The film is modelled by 6 periodic cells, with no surface, which were chosen from 32 for a low energy, a wide gap and few dangling bonds. First learned NEP potentials quenched them from the melt at a median rate of about 4 K/ps and a chosen density, with springs against gas molecules, and the learned PET-MAD-S 1.6 annealed those. r²SCAN, in an earlier build of our DFT code, then aged each by keeping whichever of over 100 local disturbances lowered it, and r²SCAN+rVV10 relaxed it to zero stress. This record uses 2 of them.", "check_against_measurements": "This film and charge haven't been checked. In the method's main check, which it missed, singly charged ions' barriers in SiO₂ and As₂Se₃ were about a quarter too low. Six looser comparisons were from 56% too low to 31% too high, and four disputed or doubtful measurements were missed by factors of 2 to 9.", "known_errors": "Cells' barriers scatter by a median 21% of their mean. A missed chain leaves a barrier too high, and a missed site too low. Searched twice as hard from another seed, 11 barriers under 2.8 eV moved by a mean of 7% (37% at worst). Higher ones are usually too high: 11 moved by a mean of 12% (39% at worst), mostly downwards. The RPA, at r²SCAN's structures, differed from 113 full shells' barriers by a mean of 4%, and VASP's r²SCAN from 14 barriers by 1%. In cells four times as large, 9 barriers at charge +1 moved by a mean of 1.4%, and 3 other saddles weren't found again. Real films have rarer and deeper traps, and other defects, than a few small cells do.", "film_alone": {"atoms_in_a_cell": {"N": 20, "O": 50, "Si": 40}, "density_g_per_cm3": 2.5, "r²SCAN_permittivity_at_Γ_as_a_median_of_three_cells": {"static": 4.71, "optical": 2.55}, "gap_at_Γ_eV": {"r²SCAN": 4.7, "r²SCAN+rVV10": 4.6, "PBEsol": 4.09, "HSE06": 5.65, "DD-PBE0": 7.7}}, "definitions": "A cell's barrier is the highest top on the lowest chain of hops found that takes the guest from its lowest site to a site at least 10 Å away, and counts from the lowest site. The search, in r²SCAN, pulled the guest from the low sites in many directions, ran elastic bands between some of them, converged the saddles that mattered, and relaxed to both sides of each. The other methods were run only at the first site and r²SCAN's one or two highest tops, so they can miss their own highest. It's that atom's own barrier, with no field and no other defect. The charge is the whole cell's, and the barrier has no correction for its images. The film's strain energy is that of its atoms as they stand, with the guest taken away, over the untouched film. Its lasting change compares the last site with the first, each emptied and relaxed. Two of the film's atoms count as bonded up to 0.33 Å over their covalent radii's sum, unless both are Si, Ge, B or P and they share two or more N, O or C neighbours. A bond is listed as broken or made only if their distance also changes by over 0.5 Å, and a metal's contacts with metals, Si or Ge aren't listed.", "this_charge's_mean_energy_over_the_stablest_at_mid-gap_eV": {"r²SCAN": 0.0, "HSE06": 0.13}, "mean_barrier_eV": {"r²SCAN": 3.81, "r²SCAN+rVV10": 3.79, "PBEsol": 3.26, "HSE06": 3.77, "DD-PBE0": 3.9}, "methods_spread_percent_of_r²SCAN's": 17, "methods_agree_on_the_cells'_order": true, "rates": {"about": "log₁₀ of the rate a second of such a move, from each method's mean barrier, with an assumed prefactor of 10¹³ a second, no field, and the film and the charge unchanged. An error of 0.2 eV is 1.5 powers of ten at 400 °C.", "100 °C": {"r²SCAN": -38.5, "r²SCAN+rVV10": -38.2, "PBEsol": -31.0, "HSE06": -37.9, "DD-PBE0": -39.7, "r²SCAN's_slowest_and_fastest_cells": [-39.9, -36.9]}, "400 °C": {"r²SCAN": -15.5, "r²SCAN+rVV10": -15.4, "PBEsol": -11.4, "HSE06": -15.2, "DD-PBE0": -16.2, "r²SCAN's_slowest_and_fastest_cells": [-16.3, -14.7]}}, "by_cell": {"cell 1": {"search": "15 paths that a learned potential proposed, 569 pulls (83 of them drawing together atoms of the film that had lost a bond) and 18 bands met 131 sites and 64 converged saddles, in 18,805 force calls, of which the last 7,414 gained little or nothing.", "barrier_eV": {"r²SCAN": 3.7, "r²SCAN+rVV10": 3.69, "PBEsol": 3.15, "HSE06": 3.5, "DD-PBE0": 3.46}, "r²SCAN": {"lowest_site": {"film's_bonds_changed": {"broken": {"Si–N": 1}, "made": {"Si–Si": 1}}, "neighbours_Å": "N 2.73, O 3.00, O 3.04, O 3.05, O 3.06, O 3.18, N 3.18, O 3.35, O 3.36", "cell's_moment_μB": 0, "highest_filled_level": {"over_the_film's_valence_edge_eV": 0.82, "share_on_the_guest": 0.01}, "film's_strain_energy_eV": 5.76, "atoms_within_3.6_Å_of_the_guest_xyz": "N -2.73 0.10 -0.20; O 2.99 0.13 -0.17; O 0.07 2.07 2.23; O -0.98 -2.50 1.44; O 0.72 -0.04 -2.97; O -2.08 -0.34 2.38; N 1.75 2.09 -1.64; O 2.43 1.18 1.98; O 0.47 -0.20 3.32; Si -3.11 0.49 1.40; O 2.63 -1.42 1.75; Si 1.22 1.20 3.02"}, "highest_top": {"distance_from_the_lowest_site_Å": 10.0, "film's_bonds_changed_since_then": {"broken": {"Si–O": 2, "Si–Si": 1}, "made": {"Si–N": 1, "Si–O": 2, "Si–Si": 1}}, "neighbours_Å": "O 2.31, O 2.53, O 2.54, N 2.62, O 2.81, N 3.08", "cell's_moment_μB": 0, "film's_strain_energy_eV": 9.41, "atoms_within_3.6_Å_of_the_guest_xyz": "O 0.55 1.89 1.21; O -2.07 -1.33 -0.59; O -1.80 1.61 -0.77; N 2.37 -1.12 -0.10; O 0.23 -2.63 -0.96; N 0.73 2.57 -1.53; Si -1.25 -2.33 -1.62; Si -0.81 2.93 -0.89; Si 1.10 1.50 2.62; Si 1.90 -2.60 -0.90; O -0.94 -1.51 -3.00; Si 3.07 -0.83 1.56; N 2.28 0.20 2.74"}, "hops": [{"top_eV": 2.39, "top_is": "the highest point of a pull or a band, as no saddle converged", "neighbours_at_the_top_Å": "O 2.62, N 2.62, O 2.69, O 2.80, N 2.99, O 3.02, N 3.41", "next_site_eV": 2.04, "neighbours_there_Å": "O 2.39, O 2.64, O 2.70, O 2.78, N 2.84, N 2.99, O 3.02", "guest_moves_Å": 4.0, "film's_largest_move_Å": 1.6, "lesser_sites_passed": 1}, {"top_eV": 3.13, "neighbours_at_the_top_Å": "O 2.36, O 2.73, N 2.75, O 2.76, O 2.78, O 2.89, O 3.35", "next_site_eV": 1.25, "neighbours_there_Å": "O 2.69, O 2.76, O 2.82, O 2.95, N 2.98, O 3.09, O 3.10, O 3.15", "guest_moves_Å": 4.2, "film's_largest_move_Å": 3.3, "lesser_sites_passed": 2}, {"top_eV": 1.98, "neighbours_at_the_top_Å": "O 2.62, O 2.66, O 2.67, N 2.76, O 2.84, O 3.35", "next_site_eV": 0.54, "neighbours_there_Å": "N 2.52, O 2.81, O 2.83, N 3.03, N 3.12, N 3.24, O 3.25", "guest_moves_Å": 5.4, "film's_largest_move_Å": 0.6}, {"top_eV": 0.76, "neighbours_at_the_top_Å": "N 2.51, O 2.84, N 2.85, O 2.86, O 2.87, N 3.32", "next_site_eV": 0.39, "neighbours_there_Å": "N 2.83, O 2.98, O 3.03, O 3.04, O 3.09, N 3.09, O 3.23, O 3.25, O 3.31", "guest_moves_Å": 2.8, "film's_largest_move_Å": 0.2}, {"top_eV": 2.48, "neighbours_at_the_top_Å": "O 2.75, O 2.77, N 2.82, N 3.27, O 3.31", "next_site_eV": 1.69, "neighbours_there_Å": "O 2.58, O 2.61, O 2.70, O 2.73, N 2.77, O 2.98", "guest_moves_Å": 7.4, "film's_largest_move_Å": 0.8, "lesser_sites_passed": 1}, {"top_eV": 3.7, "neighbours_at_the_top_Å": "O 2.31, O 2.53, O 2.54, N 2.62, O 2.81, N 3.08", "next_site_eV": 3.28, "neighbours_there_Å": "O 2.38, O 2.55, N 2.64, O 2.70, N 2.77, O 2.84, O 2.86, O 2.89, O 2.95", "guest_moves_Å": 3.6, "film's_largest_move_Å": 0.9, "lesser_sites_passed": 1}], "film's_bonds_changed_at_the_end": {"broken": {"Si–O": 2, "Si–Si": 1}, "made": {"Si–N": 1, "Si–O": 2, "Si–Si": 1}}, "lasting_change_in_the_film_eV": 0.0}}, "cell 2": {"search": "5 paths that a learned potential proposed, 331 pulls (44 of them drawing together atoms of the film that had lost a bond) and 22 bands met 76 sites and 40 converged saddles, in 11,003 force calls, of which the last 7,367 gained little or nothing.", "barrier_eV": {"r²SCAN": 3.91, "r²SCAN+rVV10": 3.89, "PBEsol": 3.38, "HSE06": 4.04, "DD-PBE0": 4.34}, "r²SCAN": {"lowest_site": {"film's_bonds_changed": {"broken": {"Si–N": 1}}, "neighbours_Å": "N 2.53, O 2.64, O 2.69, O 2.69, O 2.79, O 2.91, N 3.18, N 3.35", "guest's_Bader_charge_e": 1.61, "cell's_moment_μB": 0, "highest_filled_level": {"over_the_film's_valence_edge_eV": 1.69, "share_on_the_guest": 0.0}, "film's_strain_energy_eV": 4.73, "atoms_within_3.6_Å_of_the_guest_xyz": "N -2.47 0.47 -0.23; O 1.34 2.26 0.23; O 1.79 -1.13 1.66; O 0.72 1.04 2.38; O 1.42 -2.36 -0.48; O -0.98 1.75 -2.11; N 1.62 1.47 -2.32; Si -2.50 1.64 -1.40; O -0.68 2.90 1.48; N -0.35 -2.10 -2.59; Si 1.84 0.01 2.86; Si 0.96 2.70 1.87; Si 2.58 -2.16 0.67; O -1.48 -2.89 1.12; Si 1.28 -2.53 -2.11; Si 1.86 2.80 -1.19; Si -3.47 -0.86 -0.18; Si 0.19 1.54 -3.23"}, "highest_top": {"distance_from_the_lowest_site_Å": 1.5, "film's_bonds_changed_since_then": {"broken": {"Si–N": 1}}, "neighbours_Å": "N 2.43, O 2.60, O 2.65, O 2.68, O 2.80, O 2.97, O 3.18, N 3.40", "guest's_Bader_charge_e": 1.54, "cell's_moment_μB": 0, "film's_strain_energy_eV": 4.86, "atoms_within_3.6_Å_of_the_guest_xyz": "N -1.10 2.03 -0.75; O -1.30 -2.09 0.83; O 2.48 -0.03 0.95; O 2.06 -1.21 -1.22; O 1.18 2.03 1.52; O -2.91 0.12 0.57; Si 0.73 3.00 0.18; Si -2.89 0.77 -1.00; O -0.65 -2.67 -1.61; Si -0.28 -2.58 2.06; Si 2.42 1.17 2.07; Si 3.23 -1.03 -0.07; N 0.23 -0.89 -3.27; Si -0.82 -3.33 -0.16; N -2.57 -0.65 -2.21; Si -1.28 -1.67 -2.76; N 1.25 -2.07 2.65"}, "hops": [{"top_eV": 3.91, "neighbours_at_the_top_Å": "N 2.43, O 2.60, O 2.65, O 2.68, O 2.80, O 2.97, O 3.18, N 3.40", "next_site_eV": 0.93, "neighbours_there_Å": "N 2.54, O 2.67, O 2.69, O 2.73, O 2.76, N 2.96, Si 3.00", "guest_moves_Å": 0.9, "film's_largest_move_Å": 1.9, "lesser_sites_passed": 5}, {"top_eV": 2.08, "neighbours_at_the_top_Å": "N 2.54, O 2.60, O 2.70, O 2.80, O 2.82, N 2.97, Si 3.05, O 3.30", "next_site_eV": 0.61, "neighbours_there_Å": "N 2.51, O 2.54, O 2.80, O 2.89, O 2.92, N 2.96, O 2.98, N 3.16", "guest_moves_Å": 0.6, "film's_largest_move_Å": 1.6}, {"top_eV": 3.49, "neighbours_at_the_top_Å": "O 2.47, O 2.48, O 2.66, O 2.72, N 2.81, O 2.98, O 3.11, O 3.12, O 3.12", "next_site_eV": 1.46, "neighbours_there_Å": "O 2.60, O 2.67, O 2.69, O 2.79, O 2.82, O 2.83, N 2.92, O 3.06, O 3.28", "guest_moves_Å": 8.4, "film's_largest_move_Å": 0.4, "lesser_sites_passed": 1}, {"top_eV": 2.65, "neighbours_at_the_top_Å": "O 2.46, O 2.61, N 2.94, N 2.96, O 2.97, O 3.01, O 3.15", "next_site_eV": 0.5, "neighbours_there_Å": "O 2.64, O 2.79, O 2.80, O 2.84, O 3.25, O 3.26, Si 3.54", "guest_moves_Å": 4.0, "film's_largest_move_Å": 0.2}, {"top_eV": 2.68, "neighbours_at_the_top_Å": "O 2.72, O 2.72, O 2.78, O 2.91, O 3.06, O 3.12, N 3.38", "next_site_eV": 1.1, "neighbours_there_Å": "O 2.74, O 2.75, O 2.77, O 2.81, O 2.86, O 2.87", "guest_moves_Å": 0.4, "film's_largest_move_Å": 1.5, "lesser_sites_passed": 1}, {"top_eV": 2.73, "neighbours_at_the_top_Å": "O 2.62, O 2.68, O 2.73, N 2.74, O 2.75, O 2.76, O 3.18, O 3.27", "next_site_eV": 1.42, "neighbours_there_Å": "O 2.46, O 2.57, N 2.69, O 2.70, O 2.81, O 2.85, O 2.90, O 2.97", "guest_moves_Å": 7.4, "film's_largest_move_Å": 1.5, "lesser_sites_passed": 5}], "film's_bonds_changed_at_the_end": {"broken": {"Si–O": 1}, "made": {"Si–N": 1, "Si–Si": 1}}, "lasting_change_in_the_film_eV": 0.0}}}, "doubts": ["Some of these results are doubtful; see the notes after them."], "notes_on_the_results": {"doubts": ["In the single step over the highest top in cell 2, one of the film's atoms moves 1.9 Å, and the guest only 0.2 Å. That may be what frees the guest, or a lower chain may avoid it."]}, "run_times": ["further relaxations at one charge, in r²SCAN at the searches' cutoff, in our DFT code, 2 runs (111 atoms): 63 to 76 s each on one H100.", "a stretch of the search for hops, in r²SCAN at the searches' cutoff, in our DFT code, 4 runs (111 atoms): 323 to 1,386 s each on one H100.", "searches for saddles and their ends with a learned potential, and not DFT, 4 runs (111 atoms): 179 to 219 s each on one shared H100.", "saddles from proposed paths, in r²SCAN at the searches' cutoff, in our DFT code, 2 runs (111 atoms): 100 to 352 s each on one H100.", "bands that could complete a lower chain, in r²SCAN at the searches' cutoff, in our DFT code, 2 runs (111 atoms): 41 to 49 s each on one H100.", "single points in r²SCAN, with the search for lower states, in our DFT code, 6 runs (110 to 111 atoms): 283 to 634 s each on 8 vCPUs (AMD EPYC 9755).", "single points in r²SCAN, then r²SCAN+rVV10, then PBEsol, with the search for lower states, in our DFT code, 4 runs (111 atoms): 72 to 131 s each on 8 vCPUs (AMD EPYC 9755).", "single points in HSE06, then DD-PBE0, with the search for lower states, in our DFT code, 4 runs (111 atoms): 14 to 23 s each on one H100.", "relaxations of the film with the guest taken out, in r²SCAN at the searches' cutoff, in our DFT code, 2 runs (110 atoms): 220 to 355 s each on 4 vCPUs (AMD EPYC 9755)."]}